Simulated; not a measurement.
{"formula": "Cu2ZnGeSe2S2", "space_group": "Pmn2_1", "property": "large polarons", "method": {"name": "r²SCAN, by Fröhlich's model and Feynman's solution of it, from the band masses, the Born charges and the vibrations at Γ", "program": "dft", "known_error": "In our tests on six simple semiconductors and halides, the electrons' coupling lay within 20% of the value that follows from measurements in five (listed by Devreese, arXiv:cond-mat/0004497) and was half of it in CuCl (whose measured phonon we took from memory), and holes, edges of d or f bands and compounds of Pb, Bi or Po weren't tested."}, "notes": ["Spin–orbit coupling is left out. Where an edge is made of the levels of Se, other than s levels, it can change that carrier's mass severalfold, and the other values change with the mass.", "Masses are in electron masses, at the polar phonons' energy from each band edge, and α is the Fröhlich coupling. The model leaves out short-range forces, which can trap a carrier whatever its α.", "The remaining notes are on the crystal's structure and ground state.", "r²SCAN puts Cu's and Ag's filled d levels too high, so such a compound's gap is typically 0.6 to 1.1 eV too narrow, and can close."], "caution": "Some of these results are doubtful; see the notes after them.", "values": {"electron_frohlich_coupling": 0.178, "electron_polaron_binding_meV": 5.6, "electron_polaron_mass_m_e": 0.14, "hole_frohlich_coupling": 0.376, "hole_polaron_binding_meV": 12, "hole_polaron_mass_m_e": 0.58, "mean_longitudinal_polar_phonon_meV": 31}, "structure": {"cell": {"a": 7.672, "b": 6.646, "c": 6.309}, "sites": [["Cu", "4b", 0.249, 0.1895, 0], ["Zn", "2a", 0, 0.3541, 0.485], ["Ge", "2a", 0, 0.6616, 0.9889], ["Se", "4b", 0.2479, 0.8385, 0.1195], ["S", "2a", 0, 0.3431, 0.1126], ["S", "2a", 0, 0.6768, 0.6288]], "relaxed_in": "r²SCAN", "starting_structure": "a calculated one from the Materials Project"}, "ground_state": {"method": "r²SCAN", "program": "dft", "energy_above_hull_meV_per_atom": 7, "magnetic_order": "none"}, "notes_on_the_results": {"notes": ["ε∞ is 8.70 and ε₀ is 10.9, and 1/ε∞ − 1/ε₀, as a mean over directions, is 0.0231. The longitudinal polar modes that screen most lie between 18 and 46 meV.", "Electrons, at Γ: the conductivity mass is 0.14, and α uses ⟨√m⟩² = 0.13. Summed over the polar modes, α is 0.18, and with a mean phonon of 31 meV the length √(ħ/2mω) is 30.4 Å. The polaron is bound by 5.6 meV, and its mass is 0.14.", "Holes, at Γ: the conductivity mass is 0.53, and α uses ⟨√m⟩² = 0.64. Summed over the polar modes, α is 0.38, and with a mean phonon of 32 meV the length √(ħ/2mω) is 13.6 Å. The polaron is bound by 12.2 meV, and its mass is 0.58. With the band's anisotropy, the coupling adds to the polaron's mass, to first order, as α = 0.58 would in a round band. By direction and band, the masses run from about 0.14 to 1.6 or more, so one mass stands for them only roughly.", "Each band within 0.12 eV of an edge is calculated out to 0.4 Å⁻¹ from it, and interpolated smoothly between the calculated directions. The conductivity mass is from the carriers' mean squared speed in those bands, by Boltzmann's weights. Their kT is set to two fifths of the phonons' energy, so that a parabolic band's current would be carried at that energy.", "For the coupling and the range of masses, a band is taken as a parabola in each direction, which understates α and the polaron's mass where it flattens further out. Where it doesn't reach the phonons' energy, the parabola is fitted where it comes nearest to that, and is rough. In the coupling, a split-off band counts by its Boltzmann factor at 300 K, or is left out if it's over 0.04 eV away and flat in some direction. A polaron's mass is the conductivity mass times the factor that Feynman's whole solution gives for the ellipsoid that best fits its band.", "With so narrow a calculated gap, ε∞ and a light band's mass can be far off, and the polarons' values with them.", "The remaining notes are on the crystal's structure and ground state.", "Learned potentials relaxed some other structures of this formula and put them higher, and DFT didn't calculate them, so one may still be lower."]}, "run_times": {"this_property": ["r²SCAN DFPT Γ-point phonons, permittivity and Born charges with their ground state (16 atoms, 120 k-points, further k-points of its own for the field's response): 3.0 min on 16 vCPUs (AMD EPYC).", "r²SCAN single point with band energies (16 atoms, 72 k-points, bands at 56 k-points): 18 s on 16 vCPUs (AMD EPYC).", "Together these used 52 vCPU-minutes."]}}